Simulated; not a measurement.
{"series": "Guests making the same hops into vacancies of amorphous Ni₅₀Zr₅₀, in which only the guest changes", "guest": "P", "host": "amorphous Ni₅₀Zr₅₀", "what": "One P atom on a site of Ni or Zr, hopping into a vacancy of that site's element beside it. A real glass needn't diffuse by vacancies, which can close up, above all when it's warm.", "method": "Plane-wave PAW DFT in our DFT code, in neutral cells at the host's own lattice, with a Gaussian smearing of 0.1 eV and no vibrational terms. r²SCAN relaxed the atoms to about 0.025 eV/Å, and ran climbing-image elastic bands to 0.06, at the one k-point (¼, ¼, ¼) and without the program's default test that a top has only one unstable direction. Its energies are single points with a search for lower electronic states, on a shifted 2×2×2 mesh, with a smooth cutoff centred on 510 eV, and are extrapolated to no smearing. PBEsol and RPBE have the same structures, scaled to the host's volume in that functional, with no relaxation or search of their own, so a very low barrier can come out negative. They start from r²SCAN's state, or for a foreign guest from V to Ni afresh, with a moment on it.", "search": "The learned potential PET-MAD-S 1.6 tried 96 random vacancies, each with up to three of its nearest like atoms. 54 stayed open at both ends of a hop with a barrier, and each took its easiest such hop. r²SCAN ran 12 of them for the host's own atom, and these are among those that it confirmed. So they aren't a fair sample of all its sites, and probably favour that atom over a guest. A guest starts from that atom's band. The potential also relaxed three bowed paths for it, and r²SCAN ran the lowest that went another way, if that was about as low. Other neighbours' hops, and the vacancy's way back round the guest, weren't tried.", "definitions": "The substitution energy is that of exchanging a host atom for the guest, with both elements as reservoirs. It and the binding count from any lower state to which the host relaxed once its atom was put back (host_settled_by_eV). A vacancy's formation energy is against its own element too. The binding is positive where the guest makes the vacancy cheaper to form. The barrier is the path's top over its start. The activation over the host's own atom is the guest's barrier, less that atom's on the same hop and less the binding. An element's reference is its crystal, relaxed in each functional: black P, which swells by over 30% in RPBE; face-centred cubic Ni (μB an atom: 0.7 in r²SCAN, 0.6 in PBEsol, 0.7 in RPBE); hexagonal close-packed Zr. A rate is (kT/h) exp(−barrier/kT), with that prefactor assumed, for a guest that is already at the start. It ignores the hop back, and so is no rate of diffusion. Neighbours lie within 0.45 Å of the sum of the two covalent radii. Charges and volumes are Bader's, and are null where the program warned of unstable basins at or beside the guest, and for Be, whose charges proved erratic. Moments are Hirshfeld's, and in a host that is otherwise no magnet a small one on the cell alone may be an artefact. atoms_near lists those within 3.6 Å of the guest, by their x, y and z from it in Å. band is at the one k-point, and gives each image's distance of the guest from its start in Å, and its energy in eV. Of the other bands, an unfinished one was usually stopped as too high, so its top is no saddle, and one to no well ends under 0.05 eV below its top. band's_warnings are the program's own codes. estimated_change_at_a_relaxed_volume_eV comes from the pressures and the bulk modulus, and isn't included in any value.", "lab_check": "This missed its check. In 14 cases in glasses of metals alone, changes between guests in the main method's mean activation over the host's own atom were set against those in measured activation energies of diffusion (Hahn et al., 1987; Dörner and Mehrer, 1991; Sharma et al., 1994; Faupel et al., 2003). They were off by a mean of 0.28 eV, or 99% of their measured size, and 3 of the 6 over 0.3 eV had the right sign. No barrier, binding, substitution energy or vacancy's energy was checked by itself.", "known_errors": "Sites differ, and one guest's barriers in one host scatter by a median 60% of their mean. A missed path leaves a barrier too high. Twice as many bowed paths from another seed moved 48 barriers by a mean of 0.000 eV (0.0% of their mean size). Going from the one k-point to the mesh moved 1309 barriers of voids and vacancies by a mean of 0.05 eV (5% of their mean size), and a 3×3×3 mesh then moved 16 voids' barriers by a mean of 0.02 eV (1% of their mean size). VASP's r²SCAN, on the same structures, differed from 23 barriers by a mean of 0.005 eV (0.5% of their mean size). The test of a top's order left 13 voids' barriers unchanged, 12 of them in metallic glasses. Three more, in trial cells of nitrides, gave no comparison, as the repeat found a lower start. No larger cell was tried.", "the_host": {"cells": "3 periodic cells with no surface, chosen from four or five for a low energy and no strong Bragg peak, though so small a cell can be partly ordered or demixed. Learned potentials quenched them from the melt (NEP89, under 1 GPa, at about 1, 20 and 30 K/ps). The learned PET-MAD-S 1.6 annealed each briefly and kept whichever of 380 or more local disturbances, swaps of unlike atoms among them, lowered it, and r²SCAN relaxed it to about zero stress. Such a glass can still settle further, and a deposited film can be more porous, less pure or crystalline.", "atoms_in_a_cell": {"Ni": 50, "Zr": 50}, "in_r²SCAN_without_spin": {"density_g_cm3": 7.52, "one_cell's_rough_bulk_modulus_GPa": 140, "states_at_the_Fermi_level_per_eV_and_atom": 0.84, "mean_Bader_charges_e": {"Ni": -1.28, "Zr": 1.28}}}, "over_the_hops": {"on_Ni_sites": {"substitution_energy_eV": {"count": 2, "mean": {"r²SCAN": -2.19, "PBEsol": -2.08, "RPBE": -1.85}, "r²SCAN's_range": [-2.28, -2.11], "r²SCAN's_standard_error": 0.09, "methods'_agreement_beyond_0.05_eV": {"on_each_member's_sign": {"agree": 2, "disagree": 0}, "on_each_pair's_order": {"agree": 1, "disagree": 0}}}, "binding_to_the_vacancy_eV": {"count": 2, "mean": {"r²SCAN": 0.19, "PBEsol": 0.18, "RPBE": 0.17}, "r²SCAN's_range": [0.12, 0.26], "r²SCAN's_standard_error": 0.07, "methods'_agreement_beyond_0.05_eV": {"on_each_member's_sign": {"agree": 2, "disagree": 0}, "on_each_pair's_order": {"agree": 1, "disagree": 0}}}, "barrier_eV": {"count": 2, "mean": {"r²SCAN": 1.12, "PBEsol": 1.12, "RPBE": 1.1}, "r²SCAN's_range": [1.09, 1.16], "r²SCAN's_standard_error": 0.03, "methods'_agreement_beyond_0.05_eV": {"on_each_member's_sign": {"agree": 2, "disagree": 0}, "on_each_pair's_order": {"agree": 0, "disagree": 1}}}, "activation_over_the_host's_own_atom_eV": {"count": 2, "mean": {"r²SCAN": 0.54, "PBEsol": 0.52, "RPBE": 0.53}, "r²SCAN's_range": [0.37, 0.72], "r²SCAN's_standard_error": 0.18, "methods'_agreement_beyond_0.05_eV": {"on_each_member's_sign": {"agree": 2, "disagree": 0}, "on_each_pair's_order": {"agree": 1, "disagree": 0}}}}, "on_Zr_sites": {"substitution_energy_eV": {"count": 2, "mean": {"r²SCAN": -1.31, "PBEsol": -1.28, "RPBE": -0.97}, "r²SCAN's_range": [-1.36, -1.26], "r²SCAN's_standard_error": 0.05, "methods'_agreement_beyond_0.05_eV": {"on_each_member's_sign": {"agree": 2, "disagree": 0}, "on_each_pair's_order": {"agree": 0, "disagree": 0, "too_close_to_tell": 1}}}, "binding_to_the_vacancy_eV": null, "barrier_eV": null, "activation_over_the_host's_own_atom_eV": null}}, "hops": [{"hop": 1, "cell": 1, "between_sites_of": "Ni", "barrier_eV": {"r²SCAN": 1.16, "PBEsol": 1.09, "RPBE": 1.13}, "end_over_start_eV": {"r²SCAN": 0.01, "PBEsol": -0.08, "RPBE": 0.03}, "substitution_energy_eV": {"r²SCAN": -2.28, "PBEsol": -2.14, "RPBE": -1.91}, "binding_to_the_vacancy_eV": {"r²SCAN": 0.26, "PBEsol": 0.23, "RPBE": 0.25}, "activation_over_the_host's_own_atom_eV": {"r²SCAN": 0.72, "PBEsol": 0.61, "RPBE": 0.67}, "barrier_of_the_host's_own_atom_eV": {"r²SCAN": 0.18, "PBEsol": 0.24, "RPBE": 0.22}, "vacancy's_formation_energy_with_no_guest_eV": {"r²SCAN": 1.71, "PBEsol": 1.78, "RPBE": 1.68}, "log10_of_the_hop's_rate_per_s": {"100 °C": {"r²SCAN": -2.7, "PBEsol": -1.8, "RPBE": -2.4, "spread": 0.9}, "400 °C": {"r²SCAN": 4.5, "PBEsol": 5.0, "RPBE": 4.7, "spread": 0.5}}, "in_r²SCAN": {"with_no_vacancy": {"distance_from_the_site_Å": 0.8, "neighbours": {"Ni": {"count": 1, "shortest_Å": 2.35, "mean_Å": 2.35}, "Zr": {"count": 7, "shortest_Å": 2.59, "mean_Å": 2.68}}, "charge_e": -1.82, "volume_Å³": 20.9, "moment_μB": 0.0}, "at_the_start": {"neighbours": {"Zr": {"count": 7, "shortest_Å": 2.62, "mean_Å": 2.65}}, "charge_e": -1.97, "volume_Å³": 23.1, "moment_μB": 0.0, "atoms_near": "Zr 1.74 -0.29 -1.94; Zr 0.73 2.42 0.70; Zr -1.16 0.07 2.36; Zr 2.19 -0.43 1.46; Zr -1.08 1.39 -2.00; Zr 0.48 -2.62 0.31; Zr -2.16 -1.46 -0.63; Ni -1.90 -2.25 1.96"}, "at_the_top": {"neighbours": {"Ni": {"count": 1, "shortest_Å": 2.44, "mean_Å": 2.44}, "Zr": {"count": 6, "shortest_Å": 2.62, "mean_Å": 2.76}}, "charge_e": -1.76, "volume_Å³": 24.1, "moment_μB": 0.0, "atoms_near": "Ni -0.81 -2.03 1.07; Zr -1.21 -1.69 -1.59; Zr -0.02 -0.14 2.63; Zr 1.64 2.12 0.22; Zr -0.02 1.24 -2.40; Zr 1.50 -2.49 -0.33; Zr -1.86 2.00 1.14; Zr 3.22 -0.55 0.95"}, "moving_most_across_the_top": "the guest", "at_the_end": {"neighbours": {"Zr": {"count": 8, "shortest_Å": 2.62, "mean_Å": 2.76}}, "charge_e": -1.99, "volume_Å³": 23.2, "moment_μB": 0.0}, "jump_Å": 2.39, "neighbours_left_behind": 3, "other_atoms_that_moved_over_1_Å": [], "band": [[0.0, 0.0], [0.0, 0.1], [0.2, 0.28], [0.5, 0.71], [1.2, 1.1], [1.7, 0.79], [2.0, 0.52], [2.2, 0.34], [2.3, 0.13], [2.4, -0.01]], "moved_with_spin": false, "rise_in_the_cell's_pressure_from_start_to_top_GPa": -0.09, "estimated_change_at_a_relaxed_volume_eV": {"barrier": 0.0}}}, {"hop": 2, "cell": 1, "between_sites_of": "Zr", "no_barrier": "The guest hardly rests at its start, as its path rises by under 0.05 eV, on the band or in the single points.", "no_binding": "The pair falls from its start with hardly any barrier, so that is no resting place.", "substitution_energy_eV": {"r²SCAN": -1.36, "PBEsol": -1.31, "RPBE": -0.99}, "barrier_of_the_host's_own_atom_eV": {"r²SCAN": 0.15, "PBEsol": 0.15, "RPBE": 0.18}, "vacancy's_formation_energy_with_no_guest_eV": {"r²SCAN": 2.95, "PBEsol": 3.17, "RPBE": 2.8}, "in_r²SCAN": {"with_no_vacancy": {"distance_from_the_site_Å": 0.6, "neighbours": {"Ni": {"count": 4, "shortest_Å": 2.27, "mean_Å": 2.34}, "Zr": {"count": 5, "shortest_Å": 2.79, "mean_Å": 2.91}}, "charge_e": -1.06, "volume_Å³": 19.1, "moment_μB": 0.0}, "at_the_start": {"neighbours": {"Ni": {"count": 4, "shortest_Å": 2.3, "mean_Å": 2.37}, "Zr": {"count": 4, "shortest_Å": 2.81, "mean_Å": 2.94}}, "charge_e": -0.89, "volume_Å³": 21.2, "moment_μB": 0.0, "atoms_near": "Ni 1.89 0.35 1.27; Ni 0.86 2.12 -0.34; Ni -2.38 -0.02 0.32; Ni 0.73 -1.89 -1.42; Zr -1.73 -1.99 -0.97; Zr 2.39 0.18 -1.52; Zr -1.73 2.45 0.01; Zr 2.08 -2.18 0.86; Ni -0.29 -3.31 0.91; Zr 0.76 2.68 2.21"}}}, {"hop": 3, "cell": 2, "between_sites_of": "Zr", "no_barrier": "Beside this guest, a host atom (Zr) moved into the vacancy, so the guest doesn't make this hop.", "no_binding": "The vacancy didn't stay open beside this guest.", "substitution_energy_eV": {"r²SCAN": -1.26, "PBEsol": -1.26, "RPBE": -0.95}, "barrier_of_the_host's_own_atom_eV": {"r²SCAN": 0.14, "PBEsol": 0.2, "RPBE": 0.16}, "vacancy's_formation_energy_with_no_guest_eV": {"r²SCAN": 1.67, "PBEsol": 1.68, "RPBE": 1.5}, "in_r²SCAN": {"with_no_vacancy": {"distance_from_the_site_Å": 0.5, "neighbours": {"Ni": {"count": 4, "shortest_Å": 2.28, "mean_Å": 2.35}, "Zr": {"count": 5, "shortest_Å": 2.6, "mean_Å": 2.86}}, "charge_e": -1.14, "volume_Å³": 18.0, "moment_μB": 0.0}, "at_the_start": {"neighbours": {"Ni": {"count": 5, "shortest_Å": 2.2, "mean_Å": 2.42}, "Zr": {"count": 4, "shortest_Å": 2.69, "mean_Å": 2.79}}, "charge_e": -1.14, "volume_Å³": 18.4, "moment_μB": 0.0, "atoms_near": "Ni 1.97 0.78 -0.58; Ni -0.09 1.99 -1.33; Ni 1.32 0.33 1.98; Ni 0.17 -1.87 1.59; Ni 0.48 -0.12 -2.62; Zr 0.20 -2.36 -1.27; Zr -0.09 2.33 1.42; Zr -2.19 -0.09 -1.80; Zr -2.14 -0.66 1.87; Zr 2.70 -1.71 0.93; Ni -2.59 -2.36 -0.33"}}}, {"hop": 4, "cell": 3, "between_sites_of": "Ni", "barrier_eV": {"r²SCAN": 1.09, "PBEsol": 1.16, "RPBE": 1.06}, "end_over_start_eV": {"r²SCAN": 0.66, "PBEsol": 0.68, "RPBE": 0.56}, "substitution_energy_eV": {"r²SCAN": -2.11, "PBEsol": -2.03, "RPBE": -1.78}, "binding_to_the_vacancy_eV": {"r²SCAN": 0.12, "PBEsol": 0.14, "RPBE": 0.09}, "activation_over_the_host's_own_atom_eV": {"r²SCAN": 0.37, "PBEsol": 0.43, "RPBE": 0.39}, "barrier_of_the_host's_own_atom_eV": {"r²SCAN": 0.6, "PBEsol": 0.59, "RPBE": 0.57}, "vacancy's_formation_energy_with_no_guest_eV": {"r²SCAN": 1.24, "PBEsol": 1.26, "RPBE": 1.25}, "log10_of_the_hop's_rate_per_s": {"100 °C": {"r²SCAN": -1.8, "PBEsol": -2.8, "RPBE": -1.5, "spread": 1.3}, "400 °C": {"r²SCAN": 5.0, "PBEsol": 4.5, "RPBE": 5.2, "spread": 0.7}}, "in_r²SCAN": {"with_no_vacancy": {"distance_from_the_site_Å": 0.3, "neighbours": {"Zr": {"count": 8, "shortest_Å": 2.6, "mean_Å": 2.73}}, "charge_e": -1.96, "volume_Å³": 21.9, "moment_μB": 0.0}, "at_the_start": {"neighbours": {"Zr": {"count": 8, "shortest_Å": 2.62, "mean_Å": 2.74}}, "charge_e": -2.01, "volume_Å³": 22.4, "moment_μB": 0.0, "atoms_near": "Zr -2.40 -0.88 -0.60; Zr 1.03 -2.41 -0.54; Zr 2.28 0.99 -1.00; Zr -1.54 1.37 1.74; Zr 1.82 0.23 2.02; Zr -0.79 2.21 -1.41; Zr -0.85 -1.85 1.96; Ni 0.81 2.49 1.21; Zr 0.11 -0.40 -2.91"}, "at_the_top": {"neighbours": {"Zr": {"count": 6, "shortest_Å": 2.57, "mean_Å": 2.68}}, "charge_e": -1.91, "volume_Å³": 24.2, "moment_μB": 0.0, "atoms_near": "Zr 1.45 1.72 1.26; Zr -1.79 -1.56 1.00; Zr 0.06 -1.86 -1.79; Zr 1.03 1.56 -1.91; Zr 1.22 -1.36 2.16; Zr -2.15 1.72 0.71; Zr -2.85 -0.20 -1.59; Zr 3.13 -0.83 -0.96; Ni -0.43 3.41 0.22"}, "moving_most_across_the_top": "the guest", "at_the_end": {"neighbours": {"Zr": {"count": 7, "shortest_Å": 2.59, "mean_Å": 2.68}}, "charge_e": -1.9, "volume_Å³": 22.6, "moment_μB": 0.0}, "jump_Å": 3.24, "neighbours_left_behind": 5, "other_atoms_that_moved_over_1_Å": [], "band": [[0.0, 0.0], [0.1, 0.09], [0.3, 0.41], [0.9, 0.95], [1.4, 1.03], [1.8, 0.88], [2.0, 0.81], [2.4, 0.88], [2.9, 0.8], [3.2, 0.66]], "moved_with_spin": false, "rise_in_the_cell's_pressure_from_start_to_top_GPa": 0.28, "estimated_change_at_a_relaxed_volume_eV": {"barrier": 0.01}}}], "run_times": ["r²SCAN relaxations and elastic bands in our DFT code, for a hop into a vacancy, 3 runs (99 atoms): 35 to 52 s each on one H200.", "searches for lower electronic states, and single points in r²SCAN, PBEsol and RPBE, in our DFT code, 7 runs (99 to 100 atoms): 38 to 144 s each on one H200.", "a search for paths on the learned potential PET-MAD-S 1.6, 4 runs (99 atoms): 610 to 844 s each on 4 vCPUs (AMD EPYC).", "r²SCAN relaxations and elastic bands in our DFT code, for a hop into a vacancy, 5 runs (99 atoms): 28 to 127 s each on one H100.", "searches for lower electronic states, and single points in r²SCAN, PBEsol and RPBE, in our DFT code, 8 runs (99 to 100 atoms): 42 to 144 s each on one H100.", "r²SCAN relaxations in our DFT code, of a guest on the host's site, 4 runs (100 atoms): 221 to 359 s each on 8 vCPUs (AMD EPYC 9755, Intel Xeon 6975P-C).", "r²SCAN relaxation of an element's crystal in our DFT code, 3 runs (1 to 4 atoms): 7 to 27 s each on 8 vCPUs (AMD EPYC).", "PBEsol relaxation of an element's crystal in our DFT code, 3 runs (1 to 4 atoms): 7 to 21 s each on 8 vCPUs (AMD EPYC).", "RPBE relaxation of an element's crystal in our DFT code, 3 runs (1 to 4 atoms): 8 to 36 s each on 8 vCPUs (AMD EPYC)."]}